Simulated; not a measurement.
{"formula": "V3Si", "space_group": "Pm-3n", "property": "the elastic constants, and the bulk, shear and Young's moduli, in a hybrid", "method": {"name": "small strains in a hybrid, starting from the crystal as relaxed in B3LYP", "program": "dft", "run_in": "B3LYP", "in_general": "The crystal is strained slightly along each independent direction, in the hybrid that relaxed it and its own magnetic order. Each cell's atoms are relaxed on a coarse k-mesh, and r²SCAN's change of stress on a fine one corrects for that, except in a magnetic or correlated insulator, or where a strain nearly closes r²SCAN's gap. The moduli are Hill's means at 0 K. The DFT code relaxes the crystal and each strained cell's atoms, and gives the stresses. Our own scripts combine them and fit the constants."}, "caution": "Some of these results are doubtful; see the notes after them.", "structure": {"cell": {"a": 4.704}, "sites": [["V", "6c", 0.25, 0, 0.5], ["Si", "2a", 0, 0, 0]], "relaxed_in": "B3LYP", "starting_structure": "a measured one from the Crystallography Open Database"}, "values": {"bulk_modulus_in_GPa": 189, "shear_modulus_in_GPa": 45, "Young's_modulus_in_GPa": 126}, "notes_on_the_results": {"notes": ["The DFT code strained the relaxed crystal in B3LYP. Its largest moment is 0.08 μB. Its stresses are corrected for a coarse k-mesh by runs of r²SCAN. r²SCAN has next to no gap there, so that correction is rough. With unscreened exchange a metal's shear constants may be further off.", "Elastic constants in GPa (atoms relaxed under strains of about 2%): C₁₁ = 263, C₁₂ = 153, C₄₄ = 39.9.", "A polycrystal, by Hill's mean: bulk modulus 189 GPa, shear modulus 45.4 GPa, Young's modulus 126 GPa, Poisson's ratio 0.39.", "With 256 k-points on the coarse mesh in place of 108, the bulk and shear moduli are 185 and 40.7 GPa, and single strains' stiffnesses move by up to 19%.", "Held at the hybrid's lattice and not its own, and with its atoms relaxed, r²SCAN gives a bulk modulus of 193 GPa and a shear modulus of 82.3 GPa."], "on_the_method": {"caveats": ["The DFT code strained the relaxed crystal in B3LYP. Its largest moment is 0.08 μB. Its stresses are corrected for a coarse k-mesh by runs of r²SCAN.", "r²SCAN has next to no gap there, so that correction is rough. With unscreened exchange a metal's shear constants may be further off.", "With 256 k-points on the coarse mesh in place of 108, the bulk and shear moduli are 185 and 40.7 GPa, and single strains' stiffnesses move by up to 19%."]}}, "run_times": {"this_calculation": ["r²SCAN relaxation in a fixed cell for the elastic constants, 3 runs (8 atoms, 15×15×15 k-mesh, spin-polarised): from 19 s (1 step) to 4.2 min (5 steps) on 16 vCPUs, summing to 6.5 min.", "B3LYP relaxation in a fixed cell for the elastic constants, 3 runs (8 atoms, 108 k-points, spin-polarised): from 33 s (1 step) to 7.3 min (6 steps) on 16 vCPUs (AMD EPYC), summing to 13 min.", "r²SCAN single point for the elastic constants, 10 runs (8 atoms, spin-polarised): from 9 s (108 k-points) to 55 s (256 k-points) on 4 vCPUs (Intel Xeon), summing to 4.9 min.", "r²SCAN single point for the elastic constants, 3 runs (8 atoms, 15×15×15 k-mesh, spin-polarised): 28 s to 2.0 min each on 16 vCPUs, summing to 3.4 min.", "B3LYP single point for the elastic constants, 2 runs (8 atoms, 256 k-points, spin-polarised): 7.5 to 12 min each on 16 vCPUs (AMD EPYC).", "Together these used 11 vCPU-hours."]}}